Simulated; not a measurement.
{"formula": "Y2Ni4AsP3", "space_group": "P-4m2", "property": "relaxed structure and formation energy", "method": {"name": "r²SCAN", "program": "dft", "known_error": "On compounds other than oxides and halides in our tests, it missed measured formation enthalpies by 0.06 eV per atom and volumes by 1.6% on average. Its competing phases and elements may have used any of our builds. Put on one zero, their energies agreed within 0.13 meV per atom in nine of ten, but about one magnetic run in fifty ended in another state."}, "notes": ["A learned potential took the relaxation's first steps, and DFT finished it. No distortion of lower symmetry was looked for, except any that an order of spins or orbitals brings, so the crystal may be unstable against one.", "The hull is built from a list of measured and predicted phases of these elements, in the same method. Most of those were relaxed by a learned potential and then loosely by DFT, which in a few left the potential's cell as it was.", "In our tests the cohesive energies of 22 transition metals missed by 0.4 eV per atom on average, and a compound carries its elements' errors in proportion.", "The states at the Fermi level are averaged over about 0.1 eV.", "A label such as Ni1 counts that element's sites, in the structure's order.", "Our list of phases has no other structure of this formula, so none was compared."], "structure": {"cell": {"a": 3.997, "c": 9.129}, "sites": [["Y", "2g", 0, 0.5, 0.2456], ["Ni", "1a", 0, 0, 0], ["Ni", "1b", 0.5, 0.5, 0], ["Ni", "2g", 0, 0.5, 0.6255], ["As", "1c", 0.5, 0.5, 0.5], ["P", "1d", 0, 0, 0.5], ["P", "2g", 0, 0.5, 0.8717]], "relaxed_in": "r²SCAN", "before_relaxation": {"source": "a calculated one from the Alexandria database", "space_group": "P-4m2", "cell": {"a": 4.013, "c": 9.234}, "sites": [["Y", "2g", 0, 0.5, 0.2454], ["Ni", "1a", 0, 0, 0], ["Ni", "1b", 0.5, 0.5, 0], ["Ni", "2g", 0, 0.5, 0.6276], ["As", "1c", 0.5, 0.5, 0.5], ["P", "1d", 0, 0, 0.5], ["P", "2g", 0, 0.5, 0.8717]]}}, "values": {"formation_energy_eV_per_atom": -0.989, "energy_above_hull_meV_per_atom": 79, "cohesive_energy_eV_per_atom": 4.98, "band_gap_eV": 0.0, "states_at_fermi_level_per_eV_per_atom": 0.34, "unenhanced_sommerfeld_coefficient_mJ_per_K2_per_mol_of_atoms": 0.8, "density_g_per_cm3": 6.61, "volume_Å3_per_atom": 14.58, "magnetic_order": "none", "dimensions_of_bonding": 3, "is_polar": false, "nearest_neighbours_Å": {"Ni–P": 2.25, "Ni–As": 2.3, "Y–Ni": 3.0}, "neighbours": {"Y": "8 Ni (4 at 3.00 and 4 at 3.06 Å), 6 P (4 at 3.02 and 2 at 3.06 Å) and 2 As at 3.06 Å [1 more P at 3.41 Å]", "Ni1 and Ni2": "4 P at 2.32 Å, 4 Ni at 2.83 Å and 4 Y at 3.00 Å [NiP₄ tetrahedron, angles 105 to 119°]", "Ni3": "3 P (1 at 2.25 and 2 at 2.30 Å), 2 As at 2.30 Å and 4 Y at 3.06 Å [distorted NiP₃As₂ square pyramid]", "As": "4 Ni at 2.30 Å and 4 Y at 3.06 Å", "P1": "4 Ni at 2.30 Å and 4 Y at 3.06 Å", "P2": "5 Ni (1 at 2.25 and 4 at 2.32 Å) and 4 Y at 3.02 Å"}, "shortest_distances_of_other_pairs_Å": {"Y–Y": 4.0}, "lowest_mixture_of_other_formulas": [{"formula": "Y2Ni12P7", "space_group": "P-6", "share_of_atoms": 0.371, "formation_energy_eV_per_atom": -0.808, "structure_is_from": "the Materials Project"}, {"formula": "YNi2P2", "space_group": "I4/mmm", "share_of_atoms": 0.324, "formation_energy_eV_per_atom": -1.088, "structure_is_from": "the Materials Project"}, {"formula": "YAs", "space_group": "Fm-3m", "share_of_atoms": 0.2, "formation_energy_eV_per_atom": -1.816, "structure_is_from": "the Materials Project"}, {"formula": "Ni5P4", "space_group": "P6_3mc", "share_of_atoms": 0.106, "formation_energy_eV_per_atom": -0.504, "structure_is_from": "the Materials Project"}], "energy_above_that_mixture_meV_per_atom": 79}, "notes_on_the_results": {"notes": ["Through its 2 As and 6 P, Y shares faces with 4 Y and 5 Ni, edges with 4 Y and 4 Ni, and corners with 4 Y and 12 Ni. Through their 4 P, Ni1 and Ni2 each share edges with 4 Y and 4 Ni, and corners with 8 Y and 8 Ni (Ni–P–Ni 119 to 120°). Through its 2 As and 3 P, Ni3 shares faces with 5 Y, edges with 4 Ni, and corners with 4 Y and 8 Ni (Ni–P/As–Ni 120°).", "The formation energy is relative to hcp Y (ferromagnetic in r²SCAN, unlike the real metal; the moments lower that metal by about 40 meV per Y atom), ferromagnetic fcc Ni, black As (not its usual form) and black P (measured enthalpies usually start from red P or else from white P, which lies higher).", "No lower state came from starting with parallel or opposed spins."]}, "run_times": {"relaxation_and_ground_state": ["The learned potential PET-OMat, first guess at the structure, which DFT may not use (10 atoms): 11 s on 4 vCPUs (AMD EPYC).", "r²SCAN single point, 7 runs (10 atoms): from 11 s (256 k-points, light settings) to 19 s (256 k-points, spin-polarised, light settings) on 4 vCPUs (AMD EPYC), summing to 2.0 min.", "r²SCAN single point, 3 runs (20 atoms, 128 k-points, spin-polarised, light settings): 15 to 23 s each on 16 vCPUs (AMD EPYC), summing to 59 s.", "r²SCAN relaxation (10 atoms, 256 k-points, 5 steps): 23 s on 4 vCPUs (AMD EPYC).", "r²SCAN single point with band energies (10 atoms, 294 k-points, bands at 160 k-points): 9 s on 16 vCPUs (AMD EPYC).", "Together these used 28 vCPU-minutes."]}}